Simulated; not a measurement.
{"formula": "La2RhAu", "space_group": "R-3m", "property": "optical response and colour of a metal", "method": {"name": "r²SCAN", "program": "dft", "known_error": "In our tests on 21 metals, its reflectance near 633 nm missed the measured one by 4 percentage points in the median, but by 19 to 28 in copper, TiN and AuAl₂, and in an earlier test by 38 in VN."}, "notes": ["The spectrum is that of independent particles, without local fields or spin–orbit coupling. The free electrons' damping isn't calculated, but taken as 0.1 eV. The transitions between bands are smeared by 0.1 eV, and their lifetimes, which would smooth peaks and dips, are left out.", "A reflectance is a flat surface's at normal incidence, and the colour is that of its mirror reflection in daylight. They and ε are means over polarisations. The film is free-standing and has that mean ε, and the sunlight is AM1.5G. The sphere is far smaller than the wavelength, and a value for a range is a mean over photon energy. The dip is the lowest clear local minimum from 390 to 750 nm, and its place is only rough.", "r²SCAN puts the filled d bands of Au too high, so any transitions from them begin too low, in a true metal by some tenths of an eV. r²SCAN misplaces the f levels of La, so the transitions from or to them are unreliable.", "The lowest plasmon is taken as the first energy at which ε₁ rises through zero with an ε₂ under 2, or under 5 if that zero is sharp. The strongest peak of energy loss can lie far higher. Over 8 eV ε₁ often grazes zero, so the plasmon can be many eV wide, and another zero could have counted. Its energy hasn't been tested against measurement."], "values": {"unscreened_plasma_energy_of_free_electrons_eV": 3.68, "least_unscreened_plasma_energy_over_polarisations_eV": 3.43, "polarisation_of_plasmon_and_onset": "along c", "lowest_plasmon_eV": 11.04, "interband_onset_eV": null, "reflectance_percent": {"450 nm": 45, "550 nm": 52, "633 nm": 64, "650 nm": 64}, "permittivity_at_633_nm": {"ε1": -9.6, "ε2": 21}, "dip_in_reflectance": {"wavelength_nm": 430, "reflectance_percent": 44}, "interband_ε2": {"0.5 eV": 49, "0.75 eV": 19, "1 eV": 18, "1.25 eV": 27, "1.5 eV": 30, "2 eV": 19, "3 eV": 13, "5 eV": 6.8}, "plasmonic_quality_−ε1/ε2_at_633_nm": 0.45, "colour_CIELAB": {"L*": 79, "a*": 6, "b*": 9, "C*": 11}, "sunlight_absorbed_by_an_opaque_piece_percent": 43, "daylight_through_a_10_nm_film_percent": 30, "width_of_hyperbolic_range_eV": 0.0, "absorption_of_a_small_sphere_in_water_um2_per_um3": {"400 to 700 nm": 18, "700 to 1350 nm": 4.9}, "mean_interband_ε2_from_800_to_2500_nm": 25}, "structure": {"cell": {"a": 4.204, "c": 21.697}, "sites": [["La", "6c", 0, 0, 0.2599], ["Rh", "3a", 0, 0, 0], ["Au", "3b", 0, 0, 0.5]], "relaxed_in": "r²SCAN", "starting_structure": "a calculated one from the Alexandria database"}, "ground_state": {"method": "r²SCAN", "program": "dft", "energy_above_hull_meV_per_atom": 40, "magnetic_order": "none"}, "notes_on_the_results": {"notes": ["The free electrons' plasma energy is 3.68 eV (3.4 across c and 4.1 along c). The plasmon is given for light polarised along c, where the crystal conducts best. That polarisation's ε₁ first rises through zero at 0.86 eV, but with an ε₂ of 22 that is too damped to count as a plasmon. The lowest zero that is sharp, or has little loss, is the plasmon at 11.04 eV.", "Up to 8 eV, the mean ε₂ of the transitions between bands has local peaks of 30 at 1.5 eV, 15 at 3.2 eV and 6.0 at 6.5 eV. For light polarised along c, the ε₂ of the transitions between bands is already over 1 at 0.3 eV, the lowest energy that is looked at, so no onset is given. A clear window, in which it stays under 1 just above the plasmon, is looked for only where the plasmon lies under 5 eV.", "At 633 nm, depending on the polarisation, it reflects 65% across c and 63% along c, a contrast of 2 points.", "The absorption of a small sphere of it in water has no strong, clear peak between 0.5 and 5 eV, but rises to 76 μm² per μm³ by 5 eV. The sphere's plasmon needs ε₁ near −3.5 and a small ε₂.", "From 1.46 eV to 1.73 eV, ε₁ is negative for one polarisation and positive for another, and that is the widest of several such stretches. But to count as hyperbolic it has to be larger in size than ε₂ in both, and no such range is 0.05 eV wide. Within that stretch it comes nearest at 1.62 eV, where ε is 3.2 + 30i across c and −2.8 + 27i along c.", "The remaining notes are on the crystal's structure and ground state.", "Another structure of this formula, one from Alexandria in space group P2_1/m, lies 36 meV per atom below the crystal."]}, "run_times": {"this_property": ["r²SCAN single point with independent-particle optics (4 atoms, 500 k-points, 90 bands, k·p interpolation between the k-points): 75 s on 4 vCPUs (Intel Xeon)."]}}